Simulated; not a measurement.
{"series": "Capture at the (+1/0) level of S_As in zinc-blende GaAs, alone and with a neighbouring defect", "what_changes": "the neighbour", "about": "These values are gathered from the members' own records, and the series may have further members that aren't given here. A pair of members is compared in the methods that have both. The methods disagree on it if two put it in opposite orders, each by more than any stated margin, and it's otherwise too close to tell if one is within that margin. Signs are counted likewise. A percentage is null where the mean size is within the margin. Agreement between methods doesn't show that they're right.", "quantities": [{"quantity": "the level above the valence band, in eV", "methods_and_checks": ["DFT, in supercells of 120 to 224 sites, with the screened hybrid HSE06, r²SCAN with 1/ε∞ of exact exchange (DD-r²SCAN), the middle-range hybrid HISS and plain r²SCAN. Each has its own band edges and its own curves, along the line between the two charges' minima. A small v is a vacancy. HSE06's levels passed their lab check, missing 55 measured ones, mostly in Si, Ge and GaN, by 0.13 eV on average (10% of the gap), while HISS's and r²SCAN's failed it. HSE06's differences within a host missed by 0.14 eV, nearly their own mean size, its only three in oxides were about 0.4 eV too shallow, and no gate oxide or silicon nitride was checked."], "members": [{"member": "S_As–v_As", "note": "+1 is never the stable charge. Its own record has further notes.", "HSE06": 0.35, "HISS": 0.61, "r²SCAN": 0.18}, {"member": "B_Ga–S_As", "note": "Its own record has further notes.", "HSE06": 1.13, "DD-r²SCAN": 1.05, "HISS": 1.29}, {"member": "S_As–Si_Ga", "note": "Its own record has further notes.", "HSE06": 1.02, "DD-r²SCAN": 1.08, "HISS": 1.23, "r²SCAN": 0.87}, {"member": "S_As–S_As", "note": "+1 is never the stable charge. Its own record has further notes. In S_As–S_As(0), S has left its site.", "HSE06": 0.65, "DD-r²SCAN": 0.65}, {"member": "Ga_As–S_As", "note": "Its own record has further notes.", "HSE06": 0.27, "HISS": 0.37, "r²SCAN": 0.11}, {"member": "S_As–Se_As", "note": "+1 is never the stable charge. Its own record has further notes. In S_As–Se_As(0), S has left its site.", "HSE06": 0.69, "DD-r²SCAN": 0.69, "HISS": 0.86, "r²SCAN": 0.48}, {"member": "S_As–Sn_Ga", "note": "+1 is never the stable charge. Its own record has further notes. In S_As–Sn_Ga(0), S has left its site.", "HSE06": 0.84, "DD-r²SCAN": 0.87, "HISS": 1.04, "r²SCAN": 0.67}]}, {"quantity": "the mean of the two charges' relaxation energies, in eV", "methods_and_checks": ["DFT, in supercells of 120 to 224 sites, with the screened hybrid HSE06, r²SCAN with 1/ε∞ of exact exchange (DD-r²SCAN), the middle-range hybrid HISS and plain r²SCAN. Each has its own band edges and its own curves, along the line between the two charges' minima. A small v is a vacancy. These missed their lab check: 20 in HSE06, mostly in GaN, were too large by 0.17 eV on average (53% of their mean), as an offset and not a factor, though changes within a host were good to 28%."], "members": [{"member": "S_As–v_As", "note": "+1 is never the stable charge. Its own record has further notes. HSE06's, DD-r²SCAN's, HISS's and r²SCAN's rest on an extended curve."}, {"member": "B_Ga–S_As", "note": "Its own record has further notes."}, {"member": "S_As–Si_Ga", "note": "Its own record has further notes."}, {"member": "S_As–S_As", "note": "+1 is never the stable charge. Its own record has further notes. In S_As–S_As(0), S has left its site. HSE06's, DD-r²SCAN's and r²SCAN's rest on an extended curve."}, {"member": "Ga_As–S_As", "note": "Its own record has further notes. r²SCAN's rests on an extended curve."}, {"member": "S_As–Se_As", "note": "+1 is never the stable charge. Its own record has further notes. In S_As–Se_As(0), S has left its site. HSE06's, DD-r²SCAN's and r²SCAN's rest on an extended curve."}, {"member": "S_As–Sn_Ga", "note": "+1 is never the stable charge. Its own record has further notes. In S_As–Sn_Ga(0), S has left its site."}]}, {"quantity": "the classical barrier to capturing an electron, in eV, where the level is in the gap and the curves give one under 2.5", "methods_and_checks": ["DFT, in supercells of 120 to 224 sites, with the screened hybrid HSE06, r²SCAN with 1/ε∞ of exact exchange (DD-r²SCAN), the middle-range hybrid HISS and plain r²SCAN. Each has its own band edges and its own curves, along the line between the two charges' minima. A small v is a vacancy. These missed their lab check: half of 16 in HSE06 were 0.12 to 2.3 eV where the measured activation energy is under 0.09, so a high one doesn't show that the real capture is slow."], "members": [{"member": "S_As–v_As", "note": "+1 is never the stable charge. Its own record has further notes. HSE06's is not found, as the level stops moving."}, {"member": "B_Ga–S_As", "note": "Its own record has further notes. HSE06's rests on an extended curve.", "HSE06": 0.01, "DD-r²SCAN": 0.04, "r²SCAN": 0.0}, {"member": "S_As–Si_Ga", "note": "Its own record has further notes.", "HSE06": 0.0, "DD-r²SCAN": 0.01, "HISS": 0.01, "r²SCAN": 0.06}, {"member": "S_As–S_As", "note": "+1 is never the stable charge. Its own record has further notes. In S_As–S_As(0), S has left its site.", "HSE06": 0.05, "DD-r²SCAN": 0.05, "HISS": 0.01}, {"member": "Ga_As–S_As", "note": "Its own record has further notes. HSE06's, DD-r²SCAN's, HISS's and r²SCAN's rest on an extended curve."}, {"member": "S_As–Se_As", "note": "+1 is never the stable charge. Its own record has further notes. In S_As–Se_As(0), S has left its site.", "HSE06": 0.07, "DD-r²SCAN": 0.06, "HISS": 0.02}, {"member": "S_As–Sn_Ga", "note": "+1 is never the stable charge. Its own record has further notes. In S_As–Sn_Ga(0), S has left its site. HSE06's, DD-r²SCAN's and HISS's rest on an extended curve.", "HSE06": 0.0, "DD-r²SCAN": 0.0, "HISS": 0.03, "r²SCAN": 0.01}]}, {"quantity": "the classical barrier to capturing a hole, in eV, where the level is in the gap and the curves give one under 2.5", "methods_and_checks": ["DFT, in supercells of 120 to 224 sites, with the screened hybrid HSE06, r²SCAN with 1/ε∞ of exact exchange (DD-r²SCAN), the middle-range hybrid HISS and plain r²SCAN. Each has its own band edges and its own curves, along the line between the two charges' minima. A small v is a vacancy. These missed their lab check: half of 16 in HSE06 were 0.12 to 2.3 eV where the measured activation energy is under 0.09, so a high one doesn't show that the real capture is slow."], "members": [{"member": "S_As–v_As", "note": "+1 is never the stable charge. Its own record has further notes. DD-r²SCAN's and HISS's rest on an extended curve.", "HSE06": 0.02, "DD-r²SCAN": 0.01, "HISS": 0.0, "r²SCAN": 0.05}, {"member": "B_Ga–S_As", "note": "Its own record has further notes."}, {"member": "S_As–Si_Ga", "note": "Its own record has further notes. HSE06's, DD-r²SCAN's, HISS's and r²SCAN's rest on an extended curve.", "HSE06": 0.09, "r²SCAN": 0.06}, {"member": "S_As–S_As", "note": "+1 is never the stable charge. Its own record has further notes. In S_As–S_As(0), S has left its site. DD-r²SCAN's and r²SCAN's rest on an extended curve.", "HSE06": 0.03, "DD-r²SCAN": 0.02, "HISS": 0.01, "r²SCAN": 0.09}, {"member": "Ga_As–S_As", "note": "Its own record has further notes. HSE06's, DD-r²SCAN's, HISS's and r²SCAN's rest on an extended curve.", "HSE06": 0.01, "DD-r²SCAN": 0.02, "HISS": 0.02, "r²SCAN": 0.0}, {"member": "S_As–Se_As", "note": "+1 is never the stable charge. Its own record has further notes. In S_As–Se_As(0), S has left its site. HSE06's, DD-r²SCAN's and r²SCAN's rest on an extended curve.", "HSE06": 0.03, "DD-r²SCAN": 0.02, "HISS": 0.01, "r²SCAN": 0.08}, {"member": "S_As–Sn_Ga", "note": "+1 is never the stable charge. Its own record has further notes. In S_As–Sn_Ga(0), S has left its site. HSE06's, DD-r²SCAN's, HISS's and r²SCAN's rest on an extended curve.", "HSE06": 0.03, "DD-r²SCAN": 0.06, "HISS": 0.09, "r²SCAN": 0.01}]}]}